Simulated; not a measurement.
{"formula": "K2Na3InO4", "space_group": "Pnnm", "property": "effective masses", "method": {"name": "r²SCAN without spin–orbit coupling or phonons, as the bare bands' conductivity masses, averaged over each edge's carriers at 300 K", "program": "The DFT code and BoltzTraP2 26.3.1", "known_error": "We have no test on bands as narrow as its holes', whose masses depend strongly on the functional, and whose real carriers often hop as small polarons, while in our tests the electrons' masses of 12 semiconductors were 8% off HSE06's."}, "notes": ["A carrier's mass is the harmonic mean over directions.", "The distance to the next band is the least at one k-point, among the states within 0.1 eV of the edge.", "The remaining notes are on the crystal's structure and ground state.", "The gap in r²SCAN is typically 20 to 30% too narrow, by our tests."], "structure": {"cell": {"a": 9.212, "b": 9.504, "c": 7.533}, "sites": [["K", "4e", 0, 0, 0.2438], ["K", "4g", 0.2667, 0.2637, 0], ["Na", "4g", 0.2629, 0.925, 0], ["Na", "8h", 0.0175, 0.3495, 0.2487], ["In", "4g", 0.2274, 0.6284, 0], ["O", "4g", 0.0578, 0.778, 0], ["O", "4g", 0.4314, 0.7234, 0], ["O", "8h", 0.1994, 0.5164, 0.2327]], "relaxed_in": "r²SCAN", "starting_structure": "a measured one from the Crystallography Open Database"}, "values": {"electron_mass_mₑ": 0.4, "electron_masses_by_direction_mₑ": {"along c": 0.39, "along b": 0.4, "along a": 0.41}, "electron_density_of_states_mass_mₑ": 0.39, "effective_density_of_conduction_states_at_300_K_per_cm3": 6.2e+18, "conduction_bottom_at": "Γ", "distance_to_the_next_conduction_band_eV": 1.69, "hole_mass_mₑ": 6.8, "hole_masses_by_direction_mₑ": {"along b": 4.6, "along c": 6.0, "along a": 16}, "hole_density_of_states_mass_mₑ": 11, "effective_density_of_valence_states_at_300_K_per_cm3": 9.5e+20, "valence_top_at": "Γ", "distance_to_the_next_valence_band_eV": 0.0}, "ground_state": {"method": "r²SCAN", "program": "dft", "energy_above_hull_meV_per_atom": 0, "magnetic_order": "none"}, "run_times": {"this_property": ["r²SCAN single point with band energies, 6 runs (40 atoms, 3×3×3 k-mesh): from 17 s (bands at 27 k-points) to 97 s (bands at 320 k-points) on 16 vCPUs (AMD EPYC), summing to 5.4 min.", "BoltzTraP2, band interpolation and Boltzmann transport (40 atoms, 23 bands, 363 irreducible k-points): 10 s on 4 vCPUs (Intel Xeon).", "Together these used 87 vCPU-minutes."]}}